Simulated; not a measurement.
{"formula": "C9H12N2O3", "space_group": "P-1", "property": "relaxed structure and formation energy", "method": {"name": "r²SCAN+rVV10", "program": "dft", "known_error": "On molecular and organic crystals with hydrogen in our tests, none with a Hubbard U, it put 14 formation energies 0.1 eV per atom below their measured enthalpies, and made volumes 5% too small, on average. Its competing phases and elements may have used any of our builds. Put on one zero, their energies agreed within 0.13 meV per atom in nine of ten, but about one magnetic run in fifty ended in another state."}, "notes": ["The hull is built from a list of measured and predicted phases of these elements, in the same method. Most of those were relaxed by a learned potential and then loosely by DFT, which in a few left the potential's cell as it was.", "The formation energy leaves out zero-point energy, which matters with so much hydrogen.", "The cohesive energy is relative to free atoms, and not to free molecules.", "An organic compound can lie far above the hull and still keep, since its bonds change only over high barriers.", "The groups are judged by their atoms' distances, and leave out bonds to metals.", "A label such as C1 counts that element's sites, in the structure's order.", "The formation energy is relative to graphite, H₂ molecules, O₂ molecules and N₂ molecules.", "Our list of phases has no other structure of this formula, so none was compared.", "In a crystal of molecules, the gap in r²SCAN+rVV10 was typically 35 to 45% narrower than by G₀W₀ in our tests."], "values": {"formation_energy_eV_per_atom": -0.285, "energy_above_hull_meV_per_atom": 201, "cohesive_energy_eV_per_atom": 4.73, "band_gap_eV": 3.65, "gap_is_direct": true, "least_direct_gap_eV": 3.65, "density_g_per_cm3": 1.41, "volume_Å3_per_atom": 8.87, "magnetic_order": "none", "covalent_groups_of_non_metals_per_formula_unit": {"C9H12N2O3": 1}, "dimensions_of_bonding": 0, "is_polar": false, "nearest_neighbours_Å": {"C–H": 1.08, "C–O": 1.21, "C–N": 1.3, "C–C": 1.38}, "neighbours": {"C1": "1 H at 1.08 Å and 2 N at 1.30 and 1.38 Å (N–C–N 112°)", "C2, C7 and C8": "3 H at 1.09 Å and 1 C at 1.51 to 1.52 Å", "C3": "2 C at 1.38 and 1.45 Å and 1 N at 1.39 Å", "C4": "1 O at 1.51 Å and 3 C (2 at 1.51 and 1 at 1.52 Å)", "C5": "1 H at 1.11 Å, 1 O at 1.22 Å and 1 C at 1.45 Å (O–C–C 126°)", "C6": "2 O at 1.21 and 1.30 Å and 1 N at 1.42 Å", "C9": "1 H at 1.08 Å, 1 N at 1.37 Å and 1 C at 1.38 Å (N–C–C 105°)", "H1, H2, H3, H4, H5, H6, H7, H8, H9, H10, H11 and H12": "1 C at 1.08 to 1.11 Å", "O1 and O3": "1 C at 1.21 to 1.22 Å", "O2": "2 C at 1.30 and 1.51 Å (120° apart)", "N1": "2 C at 1.30 and 1.39 Å (105° apart)", "N2": "3 C (1 at 1.37, 1 at 1.38 and 1 at 1.42 Å)"}, "lowest_mixture_of_other_formulas": [{"formula": "NH3·H2O", "space_group": "Pbca", "share_of_atoms": 0.538, "formation_energy_eV_per_atom": -0.675}, {"formula": "C", "share_of_atoms": 0.346}, {"formula": "H2O", "space_group": "R-3", "share_of_atoms": 0.115, "formation_energy_eV_per_atom": -1.067, "structure_is_from": "the Materials Project"}], "energy_above_that_mixture_meV_per_atom": 201}, "structure": {"cell": {"a": 5.849, "b": 6.755, "c": 11.913, "alpha": 79.02, "beta": 86.41, "gamma": 88.87}, "sites": [["C", "2i", 0.0104, 0.2427, 0.4825], ["C", "2i", 0.0405, 0.181, 0.0997], ["C", "2i", 0.1869, 0.7005, 0.3694], ["C", "2i", 0.1964, 0.8133, 0.8422], ["C", "2i", 0.2465, 0.6518, 0.2581], ["C", "2i", 0.3104, 0.7806, 0.6461], ["C", "2i", 0.3269, 0.6267, 0.8956], ["C", "2i", 0.3267, 1.0066, 0.8378], ["C", "2i", 0.3445, 0.722, 0.4471], ["H", "2i", 0.0234, 0.1799, 0.0092], ["H", "2i", 0.1342, 0.0463, 0.138], ["H", "2i", 0.1347, 0.3152, 0.1067], ["H", "2i", 0.1459, 0.2196, 0.4205], ["H", "2i", 0.2384, 0.4911, 0.8853], ["H", "2i", 0.23, 0.1366, 0.7955], ["H", "2i", 0.3301, 0.6264, 0.9872], ["H", "2i", 0.3508, 0.0245, 0.9255], ["H", "2i", 0.4329, 0.6315, 0.2411], ["H", "2i", 0.5022, 0.626, 0.8594], ["H", "2i", 0.4944, 0.9998, 0.7936], ["H", "2i", 0.5296, 0.7149, 0.4427], ["O", "2i", 0.1114, 0.6327, 0.1871], ["O", "2i", 0.1441, 0.7981, 0.722], ["O", "2i", 0.4849, 0.2201, 0.3454], ["N", "2i", 0.0346, 0.2758, 0.5852], ["N", "2i", 0.218, 0.758, 0.5416]], "relaxed_in": "r²SCAN+rVV10", "before_relaxation": {"source": "a measured one from the Crystallography Open Database", "space_group": "P-1", "cell": {"a": 5.972, "b": 7.173, "c": 12.164, "alpha": 79.63, "beta": 86.62, "gamma": 89.33}, "sites": [["C", "2i", 0.0087, 0.2466, 0.4808], ["C", "2i", 0.0376, 0.1878, 0.1061], ["C", "2i", 0.1803, 0.7062, 0.3723], ["C", "2i", 0.1956, 0.8029, 0.8381], ["C", "2i", 0.2351, 0.6677, 0.2596], ["C", "2i", 0.308, 0.771, 0.6449], ["C", "2i", 0.3179, 0.6266, 0.8908], ["C", "2i", 0.3263, 0.9838, 0.8362], ["C", "2i", 0.334, 0.7221, 0.4478], ["H", "2i", 0.0257, 0.1806, 0.0286], ["H", "2i", 0.1144, 0.0775, 0.1426], ["H", "2i", 0.1202, 0.2993, 0.1119], ["H", "2i", 0.1262, 0.2289, 0.4301], ["H", "2i", 0.2346, 0.5165, 0.8832], ["H", "2i", 0.2448, 0.0899, 0.7983], ["H", "2i", 0.3326, 0.6286, 0.9688], ["H", "2i", 0.3468, 0.0001, 0.9116], ["H", "2i", 0.3858, 0.652, 0.2394], ["H", "2i", 0.4641, 0.6229, 0.854], ["H", "2i", 0.4701, 0.9757, 0.7977], ["H", "2i", 0.489, 0.7141, 0.4373], ["O", "2i", 0.1018, 0.6547, 0.1906], ["O", "2i", 0.146, 0.7882, 0.7204], ["O", "2i", 0.4935, 0.2329, 0.3461], ["N", "2i", 0.0369, 0.2729, 0.5822], ["N", "2i", 0.214, 0.7525, 0.5431]]}}, "measured": ["Measured at an unlisted temperature: a = 5.972 Å, b = 7.173 Å, c = 12.164 Å, α = 79.63°, β = 86.62° and γ = 89.33° (Kang et al., Acta Crystallographica E, 2010; COD 2227083). The relaxed volume is 9.9% smaller. In the measured cell, the relaxed fractional coordinates put every atom but H within 0.18 Å of its measured place, and every H within 0.35 Å. A measured place of H is often rough, above all where it was found with X-rays, which hardly see H and put it too near the atom that it is bonded to."], "notes_on_the_results": {"notes": ["DFT reaches this structure both by itself and after a learned potential has taken the relaxation's first steps. No distortion of lower symmetry was looked for, except any that an order of spins or orbitals brings, so the crystal may be unstable against one.", "Its volume ends 10% smaller than in the measured structure from which it began. The calculation leaves out thermal and zero-point expansion.", "The strongest bonds, judged by their lengths, form separate C₉H₁₂O₃N₂ groups, and the shortest contact between those is H–O at 2.12 Å. Between atoms other than H it is C–O at 3.15 Å.", "No moments survive from a start with parallel spins.", "The band gap is direct, at the zone-boundary point k = (0, 0.5, 0). The valence bands are as high at a point near k = (0.39, 0.48, 0.1), to within 0.01 eV. The conduction bands are as low at a point near k = (0.1, −0.3, 0.25), to within 0.01 eV. Here k is in the reciprocal axes of the conventional cell."]}, "run_times": {"relaxation_and_ground_state": ["The learned potential PET-MAD, first guess at the structure, which DFT may not use (52 atoms): 31 s on 4 vCPUs (Intel Xeon).", "r²SCAN+rVV10 single point, 2 runs (52 atoms, 24 k-points, spin-polarised): 14 s each on 16 vCPUs (Intel Xeon).", "r²SCAN+rVV10 relaxation, 5 runs (52 atoms): from 5 s (24 k-points, 2 steps) to 26 s (18 k-points, 12 steps) on 16 vCPUs, summing to 79 s.", "r²SCAN+rVV10 single point with band energies, 2 runs (52 atoms, 24 k-points): 7 s (bands at 40 k-points) and 19 s (bands at 105 k-points) on 16 vCPUs (AMD EPYC).", "Together these used 38 vCPU-minutes."]}}